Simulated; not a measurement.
{"formula": "Zr3Ni", "space_group": "Pnma", "property": "electric field gradients and quadrupole couplings", "method": {"name": "r²SCAN", "program": "our DFT code", "known_error": "In our tests on 74 crystals, 83 quadrupole couplings of various elements lay typically 10% from the measured ones, and within 25% four times in five, though small ones can be far off."}, "notes": ["The gradients are for atoms at rest. Vzz is the tensor's principal value of largest size. A coupling is the size of eQVzz/h, for the isotope's tabulated quadrupole moment Q (Stone, IAEA, INDC(NDS)-0833, 2021). A site's number counts its element's sites in the structure's order.", "The gradient at Ni is less sure than the known error says. In our repeats of gradients over 0.3 × 10²¹ V/m² that passed our other checks, our DFT code's and VASP's sizes differed by over a quarter at 17 of 48 sites of Ni and 12 of 44 of Ir, against 4% of all others."], "caution": "Some of these results are doubtful; see the notes after them.", "structure": {"cell": {"a": 6.045, "b": 9.216, "c": 5.786}, "sites": [["Zr", "4c", 0.0346, 0.25, 0.1656], ["Zr", "8d", 0.2003, 0.0566, 0.6392], ["Ni", "4c", 0.3859, 0.25, 0.8939]], "relaxed_in": "r²SCAN", "starting_structure": "a calculated one from the Alexandria database"}, "values": {"sites": {"Zr1": {"Vzz_1e21_V_per_m2": 5.91, "asymmetry": 0.32, "isotope": "91Zr", "quadrupole_coupling_size_MHz": 25.2, "highest_NQR_line_MHz": 7.41}, "Zr2": {"Vzz_1e21_V_per_m2": 3.9, "asymmetry": 0.58, "isotope": "91Zr", "quadrupole_coupling_size_MHz": 16.6, "highest_NQR_line_MHz": 4.7}, "Ni": {"Vzz_1e21_V_per_m2": 6.81, "asymmetry": 0.04, "Vzz_axis": "at 54° to its shortest bond (to Zr)", "isotope": "61Ni", "quadrupole_coupling_size_MHz": 26.7, "highest_NQR_line_MHz": 13.3}}}, "ground_state": {"method": "r²SCAN", "program": "our DFT code", "energy_above_hull_meV_per_atom": 27, "magnetic_order": "none"}, "notes_on_the_results": {"notes": ["Among the atoms of Ni, Vzz lies along 2 different directions.", "By Löwdin's projections, Ni's d orbitals hold 8.79 electrons, and dxy + dx²−y² − (dxz + dyz)/2 − dz² is −0.05, with z along the axis of Vzz. These counts move charge from anions to cations, so they compare only between sites with like neighbours, and to about 0.03 electron. A positive imbalance makes Vzz more positive, but uneven p orbitals, which aren't counted, often outweigh it.", "At Zr1 and Zr2, a coarser mesh of k-points may change the gradient by up to a quarter, or by 0.04 × 10²¹ V/m² where it is small.", "The remaining notes are on the crystal's structure and ground state.", "Another structure of this formula, one built by analogy with a form of Zr₃Fe, in space group Cmcm, lies 22 meV per atom below the crystal."]}, "run_times": {"this_property": ["Our DFT code, r²SCAN single point with electric field gradients, 2 runs (16 atoms): 12 s (560 k-points) and 15 s (294 k-points) on 16 vCPUs.", "Our DFT code, r²SCAN single point (16 atoms, 294 k-points): 33 s on 16 vCPUs (Intel Xeon).", "Together these used 16 vCPU-minutes."]}}